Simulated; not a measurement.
{"formula": "KSn2Se4", "space_group": "Cm", "property": "relaxed structure and formation energy", "method": {"name": "r²SCAN+rVV10", "program": "dft", "known_error": "On compounds with a large volume per atom in our tests, it missed measured formation enthalpies by 0.06 eV per atom and volumes by 1.7% on average. Its competing phases and elements may have used any of our builds. Put on one zero, their energies agreed within 0.13 meV per atom in nine of ten, but about one magnetic run in fifty ended in another state."}, "notes": ["A learned potential took the relaxation's first steps, and DFT finished it. No distortion of lower symmetry was looked for, except any that an order of spins or orbitals brings, so the crystal may be unstable against one.", "The values with spin–orbit coupling rest on a further run, with no atom moved. All the others leave it out.", "The hull is built from a list of measured and predicted phases of these elements, in the same method. Most of those were relaxed by a learned potential and then loosely by DFT, which in a few left the potential's cell as it was.", "A label such as Sn1 counts that element's sites, in the structure's order.", "The formation energy is relative to bcc K, grey Sn and trigonal Se.", "Our list of phases has no other structure of this formula, so none was compared.", "The gap in r²SCAN+rVV10 is typically 20 to 30% too narrow, by our tests."], "structure": {"cell": {"a": 6.473, "b": 18.947, "c": 7.422, "beta": 96.8}, "sites": [["K", "4b", 0, 0.1549, 0], ["Sn", "2a", 0.4033, 0, 0.5864], ["Sn", "2a", 0.5083, 0, 0.0933], ["Sn", "4b", 0.4863, 0.189, 0.4058], ["Se", "2a", 0.1772, 0, 0.8365], ["Se", "2a", 0.1845, 0, 0.2864], ["Se", "4b", 0.0077, 0.3351, 0.0803], ["Se", "4b", 0.1175, 0.1879, 0.5032], ["Se", "4b", 0.1801, 0.4025, 0.6148]], "relaxed_in": "r²SCAN+rVV10", "before_relaxation": {"source": "a calculated one from the Materials Project", "space_group": "Cm", "cell": {"a": 6.545, "b": 19.16, "c": 7.531, "beta": 95.95}, "sites": [["K", "4b", 0, 0.1563, 0], ["Sn", "2a", 0.3998, 0, 0.5906], ["Sn", "2a", 0.5006, 0, 0.0965], ["Sn", "4b", 0.4822, 0.1883, 0.4077], ["Se", "2a", 0.1773, 0, 0.8426], ["Se", "2a", 0.1849, 0, 0.2963], ["Se", "4b", 0.0067, 0.336, 0.0871], ["Se", "4b", 0.114, 0.1899, 0.5016], ["Se", "4b", 0.1697, 0.4022, 0.6158]]}}, "values": {"formation_energy_eV_per_atom": -0.702, "energy_above_hull_meV_per_atom": 17, "cohesive_energy_eV_per_atom": 3.37, "band_gap_eV": 1.61, "gap_is_direct": false, "least_direct_gap_eV": 1.78, "density_g_per_cm3": 4.35, "volume_Å3_per_atom": 32.28, "magnetic_order": "none", "formation_energy_with_spin_orbit_eV_per_atom": -0.699, "band_gap_with_spin_orbit_eV": 1.6, "least_direct_gap_with_spin_orbit_eV": 1.75, "dimensions_of_bonding": 3, "is_polar": true, "nearest_neighbours_Å": {"Sn–Se": 2.48, "K–Se": 3.27}, "neighbours": {"K": "8 Se at 3.27 to 3.90 Å", "Sn1 and Sn3": "4 Se at 2.48 to 2.58 Å [SnSe₄ tetrahedron, angles 92 to 116°]", "Sn2": "4 Se (1 at 2.68, 1 at 2.69 and 2 at 3.12 Å, the nearest two 77° apart) [SnSe₄, with angles of 77, 89, 91 and 176°]", "Se1 and Se2": "2 Sn at 2.49 to 2.69 Å (92 to 95° apart) and 2 K at 3.43 to 3.74 Å", "Se3": "2 Sn at 2.48 and 3.12 Å and 3 K (1 at 3.27, 1 at 3.32 and 1 at 3.47 Å)", "Se4": "2 Sn at 2.56 and 2.58 Å (102° apart) and 2 K at 3.77 and 3.90 Å", "Se5": "2 Sn at 2.55 and 2.56 Å (99° apart) and 1 K at 3.50 Å"}, "shortest_distances_of_other_pairs_Å": {"Sn–Sn": 3.74}, "lowest_mixture_of_other_formulas": [{"formula": "K2Sn2Se5", "space_group": "C2/c", "share_of_atoms": 0.643, "formation_energy_eV_per_atom": -0.865, "structure_is_from": "the Materials Project"}, {"formula": "SnSe2", "space_group": "P-3m1", "share_of_atoms": 0.214, "formation_energy_eV_per_atom": -0.443, "structure_is_from": "the Materials Project"}, {"formula": "SnSe", "space_group": "Pnma", "share_of_atoms": 0.143, "formation_energy_eV_per_atom": -0.478, "structure_is_from": "the Materials Project"}], "energy_above_that_mixture_meV_per_atom": 17}, "measured": ["Measured on K2Sn4Se8 (monoclinic): density 4.38 g/cm³ (single crystal, calculated from X-ray cell)."], "notes_on_the_results": {"notes": ["Through its 4 Se, each Sn shares corners with 4 Sn (Sn–Se–Sn 92 to 102°). That count leaves out K.", "The relaxed crystal is itself among the listed phases, one from the Materials Project, and the Materials Project or the COD lists a sample in its space group.", "No moments survive from a start with parallel spins.", "The band gap is indirect, from a point near k = (0.45, 0.96, −0.42) to Γ. The least direct gap lies at a point near k = (0.46, 0.02, 0). Here k is in the reciprocal axes of the conventional cell."]}, "run_times": {"relaxation_and_ground_state": ["r²SCAN+rVV10 single point, 2 runs (14 atoms): 15 s (20 k-points) and 37 s (24 k-points, spin-polarised) on 4 vCPUs (AMD EPYC).", "r²SCAN+rVV10 single point (14 atoms, 80 k-points): 15 s on 16 vCPUs (AMD EPYC).", "r²SCAN+rVV10 relaxation (14 atoms, 24 k-points, 8 steps): 20 s on 16 vCPUs (AMD EPYC).", "r²SCAN+rVV10 single point with band energies, 3 runs (14 atoms, 24 k-points): from 15 s (bands at 30 k-points) to 24 s (bands at 65 k-points) on 16 vCPUs (AMD EPYC), summing to 59 s.", "r²SCAN+rVV10+SOC single point with band energies (14 atoms, 20 k-points, bands at 13 k-points): 40 s on 16 vCPUs (AMD EPYC).", "Together these used 39 vCPU-minutes."]}}